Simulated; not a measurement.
{"formula": "TaRu2", "space_group": "Pnma", "property": "electric field gradients and quadrupole couplings", "method": {"name": "r²SCAN", "program": "dft", "known_error": "In our tests on 74 crystals, 83 quadrupole couplings of various elements lay typically 10% from the measured ones, and within 25% four times in five, though small ones can be far off."}, "notes": ["The gradients are for atoms at rest. Vzz is the tensor's principal value of largest size. A coupling is the size of eQVzz/h, for the isotope's tabulated quadrupole moment Q (Stone, IAEA, INDC(NDS)-0833, 2021). A site's number counts its element's sites in the structure's order.", "Spin–orbit coupling is left out, which can move the gradients at and beside Ta. In our tests it moved some heavy elements' by next to nothing, and Bi's in Bi₂Se₃ by over half."], "caution": "Some of these results are doubtful; see the notes after them.", "values": {"sites": {"Ta": {"Vzz_1e21_V_per_m2": -6.12, "asymmetry": 0.92, "isotope": "181Ta", "quadrupole_coupling_size_MHz": 469, "highest_NQR_line_MHz": 91.3}, "Ru1": {"Vzz_1e21_V_per_m2": -3.87, "asymmetry": 0.84, "Vzz_axis": "at 73° to its shortest bond (to Ta)", "isotope": "101Ru", "quadrupole_coupling_size_MHz": 43.0, "highest_NQR_line_MHz": 11.7}, "Ru2": {"Vzz_1e21_V_per_m2": 4.07, "asymmetry": 0.78, "Vzz_axis": "along a (towards a neighbouring Ta)", "isotope": "101Ru", "quadrupole_coupling_size_MHz": 45.2, "highest_NQR_line_MHz": 12.4}}}, "structure": {"cell": {"a": 5.366, "b": 4.224, "c": 7.952}, "sites": [["Ta", "4c", 0.1799, 0.25, 0.1042], ["Ru", "4c", 0.0468, 0.25, 0.7726], ["Ru", "4c", 0.1705, 0.25, 0.4394]], "relaxed_in": "r²SCAN", "starting_structure": "a calculated one from the Alexandria database"}, "ground_state": {"method": "r²SCAN", "program": "dft", "energy_above_hull_meV_per_atom": 41, "magnetic_order": "none"}, "notes_on_the_results": {"notes": ["By Löwdin's projections, Ru1's d orbitals hold 7.28 electrons, and dxy + dx²−y² − (dxz + dyz)/2 − dz² is −0.03, with z along the axis of Vzz; Ru2's d orbitals hold 7.35 electrons, and dxy + dx²−y² − (dxz + dyz)/2 − dz² is +0.06, with z along the axis of Vzz. These counts move charge from anions to cations, so they compare only between sites with like neighbours, and to about 0.03 electron. A positive imbalance makes Vzz more positive, but uneven p orbitals, which aren't counted, often outweigh it.", "At Ta, a coarser mesh of k-points may change the gradient by up to a quarter, or by 0.04 × 10²¹ V/m² where it is small.", "Where the asymmetry is near 1, Vzz's sign and axis say little."]}, "run_times": {"this_property": ["r²SCAN single point with electric field gradients, 2 runs (12 atoms): 10 s (1,056 k-points) and 10 s (504 k-points) on 16 vCPUs (AMD EPYC).", "r²SCAN single point (12 atoms, 504 k-points): 11 s on 16 vCPUs (AMD EPYC).", "Together these used 8.3 vCPU-minutes."]}}